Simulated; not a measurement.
{"formula": "LaRu2", "space_group": "Fd-3m", "property": "relaxed structure and ground state", "method": {"name": "LAK", "program": "VASP 6.6.1", "in_general": "The crystal is relaxed with density functional theory in VASP, a plane-wave PAW code, using LAK, a meta-GGA functional, with spin. DFT starts from a learned potential's guess (PET-MAD or PET-OMat) where that lies near the starting structure, and from the starting structure too where the guess goes far. A few collinear magnetic orders are tried wherever a moment survives, and the relaxation keeps the starting symmetry unless such an order lowers it. All this is at 0 K, for perfectly ordered crystals, without zero-point energy, spin–orbit coupling, a Hubbard U or long-range dispersion forces. VASP gives the energies, forces and stresses, and our own optimiser moves the atoms and the cell, with the stress corrected for the finite cutoff."}, "values": {"volume_Å3_per_atom": 20.6, "density_g_per_cm3": 9.16, "formation_energy_eV_per_atom": -0.162, "band_gap_eV": 0.0, "magnetic_order": "ferromagnetic", "net_spin_moment_μB_per_formula_unit": 2.11, "largest_atomic_spin_moment_μB": 1.38}, "structure": {"origin_choice": 2, "cell": {"a": 7.907}, "sites": [["La", "8a", 0.125, 0.125, 0.125], ["Ru", "16d", 0.5, 0.5, 0.5]], "relaxed_in": "LAK", "starting_structure": "a measured one from the Crystallography Open Database", "before_relaxation": {"space_group": "Fd-3m", "origin_choice": 2, "cell": {"a": 7.71}, "sites": [["La", "8a", 0.125, 0.125, 0.125], ["Ru", "16d", 0.5, 0.5, 0.5]]}}, "measured": ["Measured at an unlisted temperature: a = 7.710 Å (Dewees et al., Journal of the Less-Common Metals 86, L9, 1982; COD 1523459). The relaxed volume is 7.9% larger."], "notes_on_the_results": {"notes": ["Relaxed LaRu₂: space group Fd-3m, 6 atoms in the primitive cell, 20.60 Å³ per atom, 9.16 g/cm³", "Neighbours: La has 12 Ru at 3.28 Å and 4 La at 3.42 Å. Ru has 6 Ru at 2.80 Å and 6 La at 3.28 Å [icosahedron].", "Formation energy: −0.162 eV per atom, from double hcp La (space group P6_3/mmc, antiferromagnetic in LAK, unlike the real metal) and hcp Ru (space group P6_3/mmc).", "Magnetism: ferromagnetic, with a net moment of 2.11 μB per formula unit (μ₀M = 0.398 T). The moments within atomic spheres, whose radii are about 0.4 of each atom's shortest bond and so grow with it, are La −0.26, Ru 1.38 μB. The opposed moments on La are too small to count in the order's name, and over 0.5 μB they would make it ferrimagnetic.", "This is the lowest state found from six collinear starts. On the structure relaxed from parallel spins, rougher runs with fewer k-points give the states these energies in meV per Ru, by the share of Ru–Ru pairs that are opposed: parallel, 0; none at 2.80 Å and half at 4.84 Å (1.3 μB on only 3/4 of the Ru), +46; 1/3 at 2.80 Å and 2/3 at 4.84 Å (1.0 μB on Ru), +71; 2/3 at 2.80 Å and 2/3 at 4.84 Å (0.5 μB on Ru), +105. With each relaxed and with the full k-points, the best other state (1/4 at 2.80 Å and half at 4.84 Å) lies 32 meV per Ru higher. The list leaves out the state without moments, which lies at +110.", "Band gap (LAK): none, so it is a metal. The density of states at the Fermi level, averaged over about 0.1 eV, is 0.78 per eV per atom. Its spin polarisation is 44%, in favour of the minority spin."]}, "run_times": {"this_calculation": ["VASP, LAK single point, 8 runs: from 1.9 min (6 atoms, 6×6×6 k-mesh, light settings) to 81 min (12 atoms, 108 k-points, spin-polarised, light settings) on 4 vCPUs (AMD EPYC), summing to 3.7 h.", "VASP, LAK single point (12 atoms, 192 k-points, spin-polarised): 3.1 h on 16 vCPUs (AMD EPYC).", "The learned potential PET-OMat, finite-difference Hessian to precondition DFT's relaxation, 7 runs: from 8 s to 13 s (both of those: 12 atoms) on 4 vCPUs, summing to 76 s.", "VASP, LAK relaxation (6 atoms, 6×6×6 k-mesh, spin-polarised, 5 steps): 41 min on 4 vCPUs (AMD EPYC).", "VASP, LAK relaxation, 6 runs (12 atoms, spin-polarised): from 36 min (108 k-points, 3 steps) to 3.1 h (96 k-points, 8 steps) on 16 vCPUs (AMD EPYC), summing to 11 h.", "VASP, LAK single point with band energies (6 atoms, 7×7×7 k-mesh, bands at 45 k-points, spin-polarised): 9.8 min on 4 vCPUs (Intel Xeon).", "Together these used 240 vCPU-hours."]}}